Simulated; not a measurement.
{"formula": "Ba3LaTe4", "space_group": "Cmmm", "property": "plasma frequency and Fermi velocity", "method": {"name": "r²SCAN+rVV10", "program": "The DFT code and BoltzTraP2 26.3.1", "known_error": "In our tests on 28 metals, its plasma frequencies missed the measured ones by 13% in the median and were mostly too high, most of all in the magnets Fe and FeSn, at 1.7 and 2.6 times the measured."}, "notes": ["BoltzTraP2 interpolated the bands from 312 irreducible k-points. The sums over the Fermi surface are at 300 K, without spin–orbit coupling. The plasma frequency is Drude's, unscreened. All electrons are taken to have one mean free path λ, which isn't calculated. Correlations that make electrons heavier are left out."], "structure": {"cell": {"a": 9.733, "b": 13.697, "c": 4.817}, "sites": [["Ba", "2a", 0, 0, 0], ["Ba", "4f", 0.25, 0.25, 0.5], ["La", "2b", 0.5, 0, 0], ["Te", "4h", 0.2655, 0, 0.5], ["Te", "4i", 0, 0.2592, 0]], "relaxed_in": "r²SCAN+rVV10", "starting_structure": "a calculated one from the Alexandria database"}, "values": {"plasma_frequency_eV": 2.74, "rms_fermi_velocity_1e5_m_per_s": 6.05, "resistivity_times_mean_free_path_1e-16_ohm_m2": 40.0, "lowest_plasma_frequency_eV": 2.6, "highest_plasma_frequency_eV": 2.83, "resistivity_times_mean_free_path_along_best_axis_1e-16_ohm_m2": 37.8, "resistivity_times_mean_free_path_along_worst_axis_1e-16_ohm_m2": 45.1}, "ground_state": {"method": "r²SCAN+rVV10", "program": "dft", "energy_above_hull_meV_per_atom": 31, "magnetic_order": "none"}, "notes_on_the_results": {"notes": ["The plasma frequency is 2.83 eV along c, 2.78 along a and 2.60 along b, with a root mean square of 2.74. On their own k-mesh, these sums have 0.31 states per eV and atom at the Fermi level.", "The resistivity times λ is 37.8 × 10⁻¹⁶ Ω m² along c, 37.9 along a and 45.1 along b, with a harmonic mean of 40.0."]}, "run_times": {"this_property": ["r²SCAN+rVV10 single point with band energies, 5 runs (8 atoms, 128 k-points): from 11 s (bands at 48 k-points) to 21 s (bands at 312 k-points) on 16 vCPUs (AMD EPYC), summing to 81 s.", "BoltzTraP2, band interpolation and Boltzmann transport, 3 runs (8 atoms, 3 bands): from 4 s (48 irreducible k-points) to 4 s (312 irreducible k-points) on 4 vCPUs (AMD EPYC), summing to 12 s.", "Together these used 22 vCPU-minutes."]}}